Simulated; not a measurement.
{"formula": "Ag4InF7", "space_group": "P-1", "property": "refractive index and optical absorption", "method": {"name": "r²SCAN by independent particles, moved to HSE06's gap, without excitons, local fields, phonons or spin–orbit coupling", "program": "dft", "known_error": "In our tests on 54 crystals with direct gaps over 1.2 eV, it missed the refractive index measured below the gap by 3% on average, while Abbe numbers were about a quarter too high, and absorption near the edge was often only half the measured."}, "notes": ["The onsets share the error of HSE06's gap. In our tests on 80 compounds of Cu or Ag, HSE06 missed the measured gap by 0.35 eV on average, and was usually too narrow.", "The remaining notes are on the crystal's structure and ground state.", "r²SCAN puts Cu's and Ag's filled d levels too high, so such a compound's gap is typically 1 to 2 eV too narrow, and can close."], "caution": "Some of these results are doubtful; see the notes after them.", "values": {"refractive_index_at_long_wavelengths": 1.81, "electronic_permittivity": 3.27, "refractive_index_at_589_nm": 1.9, "refractive_index_at_589_nm_by_polarisation": {"at 23° from c": 1.83, "at 37° from b": 1.9, "at 17° from a": 1.98}, "birefringence_at_long_wavelengths": 0.06, "birefringence_at_589_nm": 0.149, "abbe_number": null, "onset_of_direct_absorption_at_1_per_μm_eV": 2.25, "onset_above_band_gap_eV": 0.38, "onset_of_direct_absorption_at_10_per_μm_eV": 4.3, "direct_absorption_at_589_nm_per_μm": 0.17, "efficiency_of_an_ideal_solar_cell_0.5_μm_thick_by_direct_absorption_percent": 13.8}, "structure": {"cell": {"a": 4.141, "b": 5.452, "c": 8.52, "alpha": 90.06, "beta": 97.98, "gamma": 114.43}, "sites": [["Ag", "2i", 0.3044, 0.6512, 0.7035], ["Ag", "2i", 0.52, 0.1956, 0.6236], ["In", "1a", 0, 0, 0], ["F", "1d", 0.5, 0, 0], ["F", "2i", -0.0067, 0.8282, 0.2185], ["F", "2i", 0.2355, 0.3676, 0.1292], ["F", "2i", -0.125, 0.702, 0.5402]], "relaxed_in": "r²SCAN", "starting_structure": "a calculated one from the Alexandria database"}, "ground_state": {"method": "r²SCAN", "program": "dft", "energy_above_hull_meV_per_atom": 48, "magnetic_order": "none"}, "notes_on_the_results": {"notes": ["Every transition is moved up by 1.17 eV, which makes the least direct gap 1.89 eV, as in HSE06. That is also its band gap, to within 0.02 eV.", "The transition across r²SCAN's least direct gap, at Γ, is forbidden or nearly so: its Kane energy 2|p|²/m is under 0.01 eV. No transition at that point up to 3.0 eV higher has a mean Kane energy of 1 eV.", "Direct absorption that is under 1 per μm, but can still matter in a thick piece, begins at the least direct gap of 1.89 eV.", "Some polarisation reaches 1 per μm at 2.14 eV, and at 3.28 eV all of them do, a spread of 1.13 eV. The first polarisation lies at 14° from a and the last at 36° from c, 57° apart.", "Light of 589 nm lies above the direct gap, so the index there is the real part of a complex one, which we haven't tested and which can change fast with the wavelength. The mean index rises by 0.0422 from 656 to 486 nm, for an Abbe number of 21.5, which doesn't count, since the crystal absorbs at or near those wavelengths.", "Sunlight (AM1.5G) offers 17.5 mA/cm² above the band gap of 1.88 eV, of which a film 500 nm thick on a mirror, with no reflection at its front, absorbs 9.6. With only the radiative loss of a perfect absorber with that gap, a film's efficiency would be 13.8%. That is as uncertain as the absorption near the edge.", "The shift exceeds the gap that it corrects, so the strength of the absorption near the edge is uncertain.", "The remaining notes are on the crystal's structure and ground state.", "The crystal's relaxation moved far from the starting structure."]}, "run_times": {"this_property": ["HSE06 single point with band energies (12 atoms, 105 k-points, bands at 7 k-points): 60 s on 16 vCPUs (AMD EPYC).", "r²SCAN single point with independent-particle optics, 2 runs (12 atoms, 192 k-points): 17 s (1 k-point for the optics, 17 empty bands) and 2.1 min (38 empty bands) on 16 vCPUs (AMD EPYC).", "Together these used 55 vCPU-minutes."]}}